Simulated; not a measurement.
{"formula": "Sc3Sb2P", "space_group": "Fddd", "property": "relaxed structure and formation energy", "method": {"name": "r²SCAN", "program": "dft", "known_error": "On compounds other than oxides and halides in our tests, it missed measured formation enthalpies by 0.06 eV per atom and volumes by 1.6% on average. Its competing phases and elements may have used any of our builds. Put on one zero, their energies agreed within 0.13 meV per atom in nine of ten, but about one magnetic run in fifty ended in another state."}, "notes": ["A learned potential took the relaxation's first steps, and DFT finished it. No distortion of lower symmetry was looked for, except any that an order of spins or orbitals brings, so the crystal may be unstable against one.", "The values with spin–orbit coupling rest on a further run, with no atom moved. All the others leave it out.", "The hull is built from a list of measured and predicted phases of these elements, in the same method. Most of those were relaxed by a learned potential and then loosely by DFT, which in a few left the potential's cell as it was.", "In our tests the cohesive energies of 22 transition metals missed by 0.4 eV per atom on average, and a compound carries its elements' errors in proportion.", "The states at the Fermi level are averaged over about 0.1 eV.", "A label such as Sc1 counts that element's sites, in the structure's order.", "The formation energy is relative to hcp Sc (ferromagnetic in r²SCAN, unlike the real metal; the moments lower that metal by about 40 meV per Sc atom), rhombohedral Sb and black P (measured enthalpies usually start from red P or else from white P, which lies higher).", "Our list of phases has no other structure of this formula, so none was compared."], "structure": {"origin_choice": 2, "cell": {"a": 8.078, "b": 11.402, "c": 24.028}, "sites": [["Sc", "16e", 0.3503, 0.125, 0.125], ["Sc", "32h", 0.1143, 0.3651, 0.2128], ["Sb", "16g", 0.125, 0.125, 0.3773], ["Sb", "16g", 0.125, 0.125, 0.5446], ["P", "16g", 0.125, 0.125, 0.0415]], "relaxed_in": "r²SCAN", "before_relaxation": {"source": "a calculated one from the Alexandria database", "space_group": "Fddd", "origin_choice": 2, "cell": {"a": 8.115, "b": 11.411, "c": 23.916}, "sites": [["Sc", "16e", 0.3475, 0.125, 0.125], ["Sc", "32h", 0.1133, 0.3645, 0.2132], ["Sb", "16g", 0.125, 0.125, 0.3778], ["Sb", "16g", 0.125, 0.125, 0.5453], ["P", "16g", 0.125, 0.125, 0.0414]]}}, "values": {"formation_energy_eV_per_atom": -1.271, "energy_above_hull_meV_per_atom": 40, "cohesive_energy_eV_per_atom": 4.7, "band_gap_eV": 0.0, "states_at_fermi_level_per_eV_per_atom": 0.15, "unenhanced_sommerfeld_coefficient_mJ_per_K2_per_mol_of_atoms": 0.35, "density_g_per_cm3": 4.91, "volume_Å3_per_atom": 23.05, "magnetic_order": "none", "formation_energy_with_spin_orbit_eV_per_atom": -1.272, "band_gap_with_spin_orbit_eV": 0.0, "states_at_fermi_level_with_spin_orbit_per_eV_per_atom": 0.15, "dimensions_of_bonding": 3, "is_polar": false, "nearest_neighbours_Å": {"Sc–P": 2.71, "Sc–Sb": 2.86}, "neighbours": {"Sc1": "2 P at 2.71 Å, 4 Sb (2 at 2.86 and 2 at 2.94 Å) and 1 Sc at 3.64 Å", "Sc2": "2 P at 2.71 and 2.74 Å, 4 Sb at 2.88 to 2.97 Å and 1 Sc at 3.67 Å", "Sb1": "6 Sc (2 at 2.86, 2 at 2.91 and 2 at 2.94 Å) [octahedron, angles 84 to 96°]", "Sb2": "6 Sc (2 at 2.88, 2 at 2.94 and 2 at 2.97 Å) [octahedron, angles 84 to 98°]", "P": "6 Sc (4 at 2.71 and 2 at 2.74 Å) [PSc₆ octahedron, angles 84 to 93°]"}, "shortest_distances_of_other_pairs_Å": {"Sb–Sb": 3.86}, "lowest_mixture_of_other_formulas": [{"formula": "ScSb", "space_group": "Fm-3m", "share_of_atoms": 0.667, "formation_energy_eV_per_atom": -1.121, "structure_is_from": "the Materials Project"}, {"formula": "ScP", "space_group": "Fm-3m", "share_of_atoms": 0.333, "formation_energy_eV_per_atom": -1.693, "structure_is_from": "the Materials Project"}], "energy_above_that_mixture_meV_per_atom": 40}, "notes_on_the_results": {"notes": ["No lower state came from starting with parallel spins."]}, "run_times": {"relaxation_and_ground_state": ["The learned potential PET-MAD, first guess at the structure, which DFT may not use (24 atoms): 10 s on 4 vCPUs (AMD EPYC).", "r²SCAN single point (24 atoms, 25 k-points, spin-polarised): 20 s on 4 vCPUs (AMD EPYC).", "r²SCAN single point, 4 runs (24 atoms): from 8 s (75 k-points, light settings) to 38 s (144 k-points) on 16 vCPUs (Intel Xeon), summing to 86 s.", "r²SCAN relaxation (24 atoms, 96 k-points, 5 steps): 24 s on 16 vCPUs (Intel Xeon).", "r²SCAN single point with band energies (24 atoms, 96 k-points, bands at 77 k-points): 51 s on 16 vCPUs (Intel Xeon).", "r²SCAN single point with density of states (24 atoms, 48 k-points, 384-point k-mesh for the density of states): 26 s on 16 vCPUs (Intel Xeon).", "r²SCAN+SOC single point with density of states (24 atoms, 48 k-points, 384-point k-mesh for the density of states): 2.6 min on 16 vCPUs (Intel Xeon).", "Together these used 94 vCPU-minutes."]}}